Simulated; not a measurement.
{"formula": "Ba4Zn3Ge", "space_group": "Pmm2", "property": "Bader charges", "method": {"name": "r²SCAN, with Bader's analysis of the density", "program": "our DFT code", "known_error": "In our tests on over 100 crystals, our DFT code's and VASP's mean charges of an element differed by 0.01 e in the median, and by about 0.3 e at most, in perchlorates, where our DFT code's match a calculation with all the electrons."}, "notes": ["Sites are numbered by element in the order of the structure's list, and are given only where an element's atoms differ by 0.05 e or more.", "A Bader charge is not an oxidation state: in a salt it's usually smaller, and in an alloy it also counts how the atoms share the space.", "Our own script averages the atoms' charges, and gives any maximum of the density on a bond between two like atoms of a non-metal or metalloid to those atoms."], "caution": "Some of these results are doubtful; see the notes after them.", "structure": {"cell": {"a": 4.609, "b": 4.89, "c": 12.542}, "sites": [["Ba", "1a", 0, 0, 0], ["Ba", "1b", 0, 0.5, 0.4979], ["Ba", "1c", 0.5, 0, 0.7294], ["Ba", "1d", 0.5, 0.5, 0.2061], ["Zn", "1a", 0, 0, 0.306], ["Zn", "1b", 0, 0.5, 0.809], ["Zn", "1c", 0.5, 0, 0.3989], ["Ge", "1d", 0.5, 0.5, 0.9254]], "relaxed_in": "r²SCAN", "starting_structure": "a calculated one from the Alexandria database"}, "values": {"mean_charges_e": null}, "ground_state": {"method": "r²SCAN", "program": "our DFT code", "energy_above_hull_meV_per_atom": 71, "magnetic_order": "ferromagnetic", "kind_of_order_is_decided_in_this_method": false}, "notes_on_the_results": {"notes": ["A run for this analysis departs from the ground state's: a moment differs by 0.38 μB. So one of the two isn't converged, or they are in different states. For that reason its figures, which follow, don't count as the crystal's values.", "Bader charges, in e, as each element's mean: Ba +1.07, Zn −0.91 and Ge −1.55.", "Where an element's atoms differ, their charges by site are: Ba1 +1.11, Ba2 +1.05, Ba3 +1.04, Ba4 +1.06, Zn1 −0.98, Zn2 −0.76 and Zn3 −0.97.", "The atoms' regions have mean volumes, in Å³, of: Ba 34.9, Zn 34.8 and Ge 39.0.", "The remaining notes are on the crystal's structure and ground state.", "The magnetic order is undecided, since no order with opposed spins was tried. DFT often gives a metal weak moments that the real one lacks, so this one's may not be real."]}, "run_times": {"this_property": ["Our DFT code, r²SCAN single point with Bader charges, 2 runs (8 atoms, 336 k-points, spin-polarised): 2.2 to 3.0 min each on 16 vCPUs (AMD EPYC)."]}}